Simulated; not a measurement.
{"formula": "Sr2Sb2O7", "space_group": "Imma", "property": "electronic permittivity and Born charges", "method": {"name": "HSE06 perturbation theory, with the ions held, on the structure from r²SCAN", "program": "dft", "known_error": "In our tests of HSE06 on 19 crystals without moments, the electronic permittivity was typically 2% from the measured one, and at worst 35% too low."}, "notes": ["The indices and the reflectance, at normal incidence, hold well below the gap and above the vibrations, and the polarisability is by Clausius and Mossotti's relation. A single permittivity is a mean over directions, and the single index and the reflectance follow from the mean electronic permittivity. The principal indices are listed lowest first, and the birefringence is their spread.", "Tensors have x along a and y in the plane of a and b, and a Born tensor is that of the atom at its site's listed position, with a row for each direction of the field. An element's sites are numbered in the structure's order.", "The structure's stability wasn't tested in HSE06.", "The values leave out spin–orbit coupling.", "The remaining notes are on the crystal's structure and ground state.", "The gap in r²SCAN is typically 20 to 30% too narrow, by our tests."], "structure": {"cell": {"a": 7.483, "b": 10.4, "c": 7.713}, "sites": [["Sr", "4a", 0, 0, 0], ["Sr", "4c", 0.25, 0.25, 0.25], ["Sb", "4b", 0, 0, 0.5], ["Sb", "4d", 0.25, 0.25, 0.75], ["O", "4e", 0, 0.25, 0.8467], ["O", "8h", 0, 0.0913, 0.2819], ["O", "16j", 0.203, 0.1188, 0.5695]], "relaxed_in": "r²SCAN", "starting_structure": "a calculated one from the Materials Project"}, "values": {"electronic_permittivity": 3.53, "refractive_index": 1.88, "principal_refractive_indices": [1.873, 1.878, 1.888], "birefringence": 0.015, "reflectance_below_the_gap": 0.093, "electronic_polarisability_Å3_per_formula_unit": 16.4, "electronic_permittivity_tensor": [[3.56, 0, 0], [0, 3.53, 0], [0, 0, 3.51]], "born_charges_e": [{"site": "Sr1", "mean": 2.57, "tensor": [[2.63, 0, 0], [0, 2.22, -0.12], [0, -0.02, 2.85]]}, {"site": "Sr2", "mean": 2.56, "tensor": [[2.51, 0, -0.36], [0, 2.66, 0], [-0.55, 0, 2.53]]}, {"site": "Sb1", "mean": 4.9, "tensor": [[5.05, 0, 0], [0, 5.22, 0.27], [0, 0.74, 4.44]]}, {"site": "Sb2", "mean": 5.02, "tensor": [[5.31, 0, 0.37], [0, 5.01, 0], [0.18, 0, 4.74]]}, {"site": "O1", "mean": -2.2, "tensor": [[-3.3, 0, 0], [0, -1.66, 0], [0, 0, -1.63]]}, {"site": "O2", "mean": -2.1, "tensor": [[-1.79, 0, 0], [0, -2.02, 0.24], [0, 0.21, -2.49]]}, {"site": "O3", "mean": -2.16, "tensor": [[-2.15, -0.54, -0.31], [-0.57, -2.35, -0.64], [-0.32, -0.66, -1.99]]}]}, "ground_state": {"method": "r²SCAN", "program": "dft", "energy_above_hull_meV_per_atom": 0, "magnetic_order": "none"}, "run_times": {"this_property": ["HSE06 single point (22 atoms, 16 k-points): 12 s on 16 vCPUs (AMD EPYC).", "HSE06 DFPT permittivity and Born charges with their ground state (22 atoms, 16 k-points): 6.2 min on 16 vCPUs (AMD EPYC).", "Together these used 1.7 vCPU-hours."]}}